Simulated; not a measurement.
{"series": "A molecule breaks one of a surface atom's bonds (the etchant: HF; the proton's relay: H₂O; the surface: amorphous SiO₂ with 4.1 OH per nm²; the site: 3; the atom's end groups at first: F; the kind of bond: one to the solid; the earlier steps' gas: HF)", "what_changes": "the number of earlier steps on that atom", "about": "These values are gathered from the members' own records, and the series may have further members that aren't given here. A pair of members is compared in the methods that have both. The methods disagree on it if two put it in opposite orders, each by more than any stated margin, and it's otherwise too close to tell if one is within that margin. Signs are counted likewise. A percentage is null where the mean size is within the margin. Agreement between methods doesn't show that they're right.", "quantities": [{"quantity": "the barrier from the lowest earlier minimum on the surface to the saddle, in eV", "methods_and_checks": ["Plane-wave PAW DFT on slabs in the DFT code, with no zero-point terms. A learned potential proposed the structures, r²SCAN+rVV10 converged them, and any other method is a single point on those. Where 17 saddles from the same search were set against experiments, mostly for small molecules on silicon and metals, r²SCAN+rVV10's energy from the gas was off by 0.38 eV on average (70% of their mean size), and too low in 16. Against seven measured activation energies of eliminations from silanes, halodisilanes and germanes in the gas, r²SCAN+rVV10 with zero-point terms was off by 0.18 eV on average (8%), and missed our mark on the changes between like reactions (0.28 eV off, or about 100% of their mean size). On those molecules ωB97M-V (7%) and CCSD(T) (5%) met our marks. The highest step of one atom's removal didn't predict the measured activation energies of eight whole etches of Si and SiO₂, and missed our mark. Three of those, all by halogens or their atoms, had a stage for which no path to a stable product was found, and the other five were off by 0.8 eV on average (about 80%). RPBE has no dispersion term, so can put a state that dispersion binds, as it does a large adsorbed molecule, far too high. The methods' agreement is therefore also counted without it. A value “on a cluster” is a hybrid's on the slab, corrected to the named method on a cluster that is cut from it, and so isn't independent of that hybrid's."], "members": [{"member": "0, (*O)₃SiF, bond to *O (a back bond)", "note": "Its own record lists a doubt.", "r²SCAN+rVV10": 0.65, "CCSD(T) on a cluster": 0.84, "HSE06-D3(BJ)": 0.78, "rev-vdW-DF2": 0.71, "RPBE": 0.87, "ωB97M-V": 0.74}, {"member": "1, (*O)₂SiF₂, bond to *O (a back bond)", "note": "Its own record lists a doubt.", "r²SCAN+rVV10": 0.77, "CCSD(T) on a cluster": 0.98, "HSE06-D3(BJ)": 0.89, "rev-vdW-DF2": 0.84, "RPBE": 1.09, "ωB97M-V": 0.87}, {"member": "2, (*O)SiF₃, bond to *O (a back bond)", "note": "Its own record lists a doubt.", "r²SCAN+rVV10": 0.55, "CCSD(T) on a cluster": 0.68, "HSE06-D3(BJ)": 0.67, "rev-vdW-DF2": 0.64, "RPBE": 0.86, "ωB97M-V": 0.58}], "agreement": {"margin": 0.03, "all methods but CCSD(T) on a cluster and RPBE": {"on_each_member's_sign": {"agree": 3, "disagree": 0}, "on_each_pair's_order": {"agree": 3, "disagree": 0}}, "all methods": {"on_each_member's_sign": {"agree": 3, "disagree": 0}, "on_each_pair's_order": {"agree": 2, "disagree": 0, "too_close_to_tell": 1}}, "HSE06-D3(BJ) against r²SCAN+rVV10": {"on_each_member's_sign": {"agree": 3, "disagree": 0}, "on_each_pair's_order": {"agree": 3, "disagree": 0}, "mean_difference": 0.123, "mean_absolute_difference_as_percent_of_the_mean_size": 18.8, "mean_absolute_difference_in_changes_between_members_as_percent_of_their_mean_size": 4.5}, "rev-vdW-DF2 against r²SCAN+rVV10": {"on_each_member's_sign": {"agree": 3, "disagree": 0}, "on_each_pair's_order": {"agree": 3, "disagree": 0}, "mean_difference": 0.0733, "mean_absolute_difference_as_percent_of_the_mean_size": 11.2, "mean_absolute_difference_in_changes_between_members_as_percent_of_their_mean_size": 13.6}, "ωB97M-V against r²SCAN+rVV10": {"on_each_member's_sign": {"agree": 3, "disagree": 0}, "on_each_pair's_order": {"agree": 3, "disagree": 0}, "mean_difference": 0.0733, "mean_absolute_difference_as_percent_of_the_mean_size": 11.2, "mean_absolute_difference_in_changes_between_members_as_percent_of_their_mean_size": 31.8}, "CCSD(T) on a cluster against r²SCAN+rVV10": {"on_each_member's_sign": {"agree": 3, "disagree": 0}, "on_each_pair's_order": {"agree": 3, "disagree": 0}, "mean_difference": 0.177, "mean_absolute_difference_as_percent_of_the_mean_size": 26.9, "mean_absolute_difference_in_changes_between_members_as_percent_of_their_mean_size": 36.4}, "RPBE against r²SCAN+rVV10": {"on_each_member's_sign": {"agree": 3, "disagree": 0}, "on_each_pair's_order": {"agree": 2, "disagree": 0, "too_close_to_tell": 1}, "mean_difference": 0.283, "mean_absolute_difference_as_percent_of_the_mean_size": 43.1, "mean_absolute_difference_in_changes_between_members_as_percent_of_their_mean_size": 45.5}}}, {"quantity": "the largest rise on the whole way from the reactants to the products, any desorption included, in eV", "methods_and_checks": ["Plane-wave PAW DFT on slabs in the DFT code, with no zero-point terms. A learned potential proposed the structures, r²SCAN+rVV10 converged them, and any other method is a single point on those. Where 17 saddles from the same search were set against experiments, mostly for small molecules on silicon and metals, r²SCAN+rVV10's energy from the gas was off by 0.38 eV on average (70% of their mean size), and too low in 16. Against seven measured activation energies of eliminations from silanes, halodisilanes and germanes in the gas, r²SCAN+rVV10 with zero-point terms was off by 0.18 eV on average (8%), and missed our mark on the changes between like reactions (0.28 eV off, or about 100% of their mean size). On those molecules ωB97M-V (7%) and CCSD(T) (5%) met our marks. The highest step of one atom's removal didn't predict the measured activation energies of eight whole etches of Si and SiO₂, and missed our mark. Three of those, all by halogens or their atoms, had a stage for which no path to a stable product was found, and the other five were off by 0.8 eV on average (about 80%). RPBE has no dispersion term, so can put a state that dispersion binds, as it does a large adsorbed molecule, far too high. The methods' agreement is therefore also counted without it. A value “on a cluster” is a hybrid's on the slab, corrected to the named method on a cluster that is cut from it, and so isn't independent of that hybrid's."], "members": [{"member": "0, (*O)₃SiF, bond to *O (a back bond)", "note": "Its own record lists a doubt.", "r²SCAN+rVV10": 0.65, "CCSD(T) on a cluster": 0.84, "HSE06-D3(BJ)": 0.78, "rev-vdW-DF2": 0.71, "RPBE": 0.87, "ωB97M-V": 0.74}, {"member": "1, (*O)₂SiF₂, bond to *O (a back bond)", "note": "Its own record lists a doubt.", "r²SCAN+rVV10": 0.77, "CCSD(T) on a cluster": 0.98, "HSE06-D3(BJ)": 0.89, "rev-vdW-DF2": 0.84, "RPBE": 1.09, "ωB97M-V": 0.87}, {"member": "2, (*O)SiF₃, bond to *O (a back bond)", "note": "Its own record lists a doubt. It includes the relay's own desorption.", "r²SCAN+rVV10": 1.48, "CCSD(T) on a cluster": 1.27, "HSE06-D3(BJ)": 1.43, "rev-vdW-DF2": 1.34, "RPBE": 0.86, "ωB97M-V": 1.31}], "agreement": {"margin": 0.03, "all methods but CCSD(T) on a cluster and RPBE": {"on_each_member's_sign": {"agree": 3, "disagree": 0}, "on_each_pair's_order": {"agree": 3, "disagree": 0}}, "all methods": {"on_each_member's_sign": {"agree": 3, "disagree": 0}, "on_each_pair's_order": {"agree": 1, "disagree": 1, "too_close_to_tell": 1}}, "HSE06-D3(BJ) against r²SCAN+rVV10": {"on_each_member's_sign": {"agree": 3, "disagree": 0}, "on_each_pair's_order": {"agree": 3, "disagree": 0}, "mean_difference": 0.0667, "mean_absolute_difference_as_percent_of_the_mean_size": 10.3, "mean_absolute_difference_in_changes_between_members_as_percent_of_their_mean_size": 21.7}, "rev-vdW-DF2 against r²SCAN+rVV10": {"on_each_member's_sign": {"agree": 3, "disagree": 0}, "on_each_pair's_order": {"agree": 3, "disagree": 0}, "mean_difference": -0.00333, "mean_absolute_difference_as_percent_of_the_mean_size": 9.3, "mean_absolute_difference_in_changes_between_members_as_percent_of_their_mean_size": 25.3}, "ωB97M-V against r²SCAN+rVV10": {"on_each_member's_sign": {"agree": 3, "disagree": 0}, "on_each_pair's_order": {"agree": 3, "disagree": 0}, "mean_difference": 0.00667, "mean_absolute_difference_as_percent_of_the_mean_size": 12.4, "mean_absolute_difference_in_changes_between_members_as_percent_of_their_mean_size": 32.5}, "CCSD(T) on a cluster against r²SCAN+rVV10": {"on_each_member's_sign": {"agree": 3, "disagree": 0}, "on_each_pair's_order": {"agree": 3, "disagree": 0}, "mean_difference": 0.0633, "mean_absolute_difference_as_percent_of_the_mean_size": 21.0, "mean_absolute_difference_in_changes_between_members_as_percent_of_their_mean_size": 50.6}, "RPBE against r²SCAN+rVV10": {"on_each_member's_sign": {"agree": 3, "disagree": 0}, "on_each_pair's_order": {"agree": 1, "disagree": 1, "too_close_to_tell": 1}, "mean_difference": -0.0267, "mean_absolute_difference_as_percent_of_the_mean_size": 40.0, "mean_absolute_difference_in_changes_between_members_as_percent_of_their_mean_size": 113.3}}}, {"quantity": "the saddle's energy from the gas, in eV", "methods_and_checks": ["Plane-wave PAW DFT on slabs in the DFT code, with no zero-point terms. A learned potential proposed the structures, r²SCAN+rVV10 converged them, and any other method is a single point on those. Where 17 saddles from the same search were set against experiments, mostly for small molecules on silicon and metals, r²SCAN+rVV10's energy from the gas was off by 0.38 eV on average (70% of their mean size), and too low in 16. Against seven measured activation energies of eliminations from silanes, halodisilanes and germanes in the gas, r²SCAN+rVV10 with zero-point terms was off by 0.18 eV on average (8%), and missed our mark on the changes between like reactions (0.28 eV off, or about 100% of their mean size). On those molecules ωB97M-V (7%) and CCSD(T) (5%) met our marks. The highest step of one atom's removal didn't predict the measured activation energies of eight whole etches of Si and SiO₂, and missed our mark. Three of those, all by halogens or their atoms, had a stage for which no path to a stable product was found, and the other five were off by 0.8 eV on average (about 80%). RPBE has no dispersion term, so can put a state that dispersion binds, as it does a large adsorbed molecule, far too high. The methods' agreement is therefore also counted without it. A value “on a cluster” is a hybrid's on the slab, corrected to the named method on a cluster that is cut from it, and so isn't independent of that hybrid's."], "members": [{"member": "0, (*O)₃SiF, bond to *O (a back bond)", "note": "Its own record lists a doubt.", "r²SCAN+rVV10": -0.7, "CCSD(T) on a cluster": -0.34, "HSE06-D3(BJ)": -0.49, "rev-vdW-DF2": -0.59, "RPBE": 0.12, "ωB97M-V": -0.47}, {"member": "1, (*O)₂SiF₂, bond to *O (a back bond)", "note": "Its own record lists a doubt.", "r²SCAN+rVV10": -0.64, "CCSD(T) on a cluster": -0.23, "HSE06-D3(BJ)": -0.41, "rev-vdW-DF2": -0.45, "RPBE": 0.37, "ωB97M-V": -0.38}, {"member": "2, (*O)SiF₃, bond to *O (a back bond)", "note": "Its own record lists a doubt.", "r²SCAN+rVV10": -1.0, "CCSD(T) on a cluster": -0.62, "HSE06-D3(BJ)": -0.78, "rev-vdW-DF2": -0.81, "RPBE": -0.01, "ωB97M-V": -0.76}], "agreement": {"margin": 0.03, "all methods but CCSD(T) on a cluster and RPBE": {"on_each_member's_sign": {"agree": 3, "disagree": 0}, "on_each_pair's_order": {"agree": 3, "disagree": 0}}, "all methods": {"on_each_member's_sign": {"agree": 0, "disagree": 2, "too_close_to_tell": 1}, "on_each_pair's_order": {"agree": 3, "disagree": 0}}, "HSE06-D3(BJ) against r²SCAN+rVV10": {"on_each_member's_sign": {"agree": 3, "disagree": 0}, "on_each_pair's_order": {"agree": 3, "disagree": 0}, "mean_difference": 0.22, "mean_absolute_difference_as_percent_of_the_mean_size": 28.2, "mean_absolute_difference_in_changes_between_members_as_percent_of_their_mean_size": 5.6}, "rev-vdW-DF2 against r²SCAN+rVV10": {"on_each_member's_sign": {"agree": 3, "disagree": 0}, "on_each_pair's_order": {"agree": 3, "disagree": 0}, "mean_difference": 0.163, "mean_absolute_difference_as_percent_of_the_mean_size": 20.9, "mean_absolute_difference_in_changes_between_members_as_percent_of_their_mean_size": 22.2}, "ωB97M-V against r²SCAN+rVV10": {"on_each_member's_sign": {"agree": 3, "disagree": 0}, "on_each_pair's_order": {"agree": 3, "disagree": 0}, "mean_difference": 0.243, "mean_absolute_difference_as_percent_of_the_mean_size": 31.2, "mean_absolute_difference_in_changes_between_members_as_percent_of_their_mean_size": 8.3}, "CCSD(T) on a cluster against r²SCAN+rVV10": {"on_each_member's_sign": {"agree": 3, "disagree": 0}, "on_each_pair's_order": {"agree": 3, "disagree": 0}, "mean_difference": 0.383, "mean_absolute_difference_as_percent_of_the_mean_size": 49.1, "mean_absolute_difference_in_changes_between_members_as_percent_of_their_mean_size": 13.9}, "RPBE against r²SCAN+rVV10": {"on_each_member's_sign": {"agree": 0, "disagree": 2, "too_close_to_tell": 1}, "on_each_pair's_order": {"agree": 3, "disagree": 0}, "mean_difference": 0.94, "mean_absolute_difference_as_percent_of_the_mean_size": 120.5, "mean_absolute_difference_in_changes_between_members_as_percent_of_their_mean_size": 52.8}}}, {"quantity": "the adsorption energy, in eV", "methods_and_checks": ["Plane-wave PAW DFT on slabs in the DFT code, with no zero-point terms. A learned potential proposed the structures, r²SCAN+rVV10 converged them, and any other method is a single point on those. Where 17 saddles from the same search were set against experiments, mostly for small molecules on silicon and metals, r²SCAN+rVV10's energy from the gas was off by 0.38 eV on average (70% of their mean size), and too low in 16. Against seven measured activation energies of eliminations from silanes, halodisilanes and germanes in the gas, r²SCAN+rVV10 with zero-point terms was off by 0.18 eV on average (8%), and missed our mark on the changes between like reactions (0.28 eV off, or about 100% of their mean size). On those molecules ωB97M-V (7%) and CCSD(T) (5%) met our marks. The highest step of one atom's removal didn't predict the measured activation energies of eight whole etches of Si and SiO₂, and missed our mark. Three of those, all by halogens or their atoms, had a stage for which no path to a stable product was found, and the other five were off by 0.8 eV on average (about 80%). RPBE has no dispersion term, so can put a state that dispersion binds, as it does a large adsorbed molecule, far too high. The methods' agreement is therefore also counted without it. A value “on a cluster” is a hybrid's on the slab, corrected to the named method on a cluster that is cut from it, and so isn't independent of that hybrid's."], "members": [{"member": "0, (*O)₃SiF, bond to *O (a back bond)", "note": "Its own record lists a doubt.", "r²SCAN+rVV10": -1.34, "CCSD(T) on a cluster": -1.18, "HSE06-D3(BJ)": -1.27, "rev-vdW-DF2": -1.29, "RPBE": -0.75, "ωB97M-V": -1.21}, {"member": "1, (*O)₂SiF₂, bond to *O (a back bond)", "note": "Its own record lists a doubt.", "r²SCAN+rVV10": -1.41, "CCSD(T) on a cluster": -1.21, "HSE06-D3(BJ)": -1.3, "rev-vdW-DF2": -1.29, "RPBE": -0.72, "ωB97M-V": -1.25}, {"member": "2, (*O)SiF₃, bond to *O (a back bond)", "note": "Its own record lists a doubt.", "r²SCAN+rVV10": -1.55, "CCSD(T) on a cluster": -1.3, "HSE06-D3(BJ)": -1.45, "rev-vdW-DF2": -1.45, "RPBE": -0.87, "ωB97M-V": -1.34}], "agreement": {"margin": 0.03, "all methods but CCSD(T) on a cluster and RPBE": {"on_each_member's_sign": {"agree": 3, "disagree": 0}, "on_each_pair's_order": {"agree": 2, "disagree": 0, "too_close_to_tell": 1}}, "all methods": {"on_each_member's_sign": {"agree": 3, "disagree": 0}, "on_each_pair's_order": {"agree": 2, "disagree": 0, "too_close_to_tell": 1}}, "HSE06-D3(BJ) against r²SCAN+rVV10": {"on_each_member's_sign": {"agree": 3, "disagree": 0}, "on_each_pair's_order": {"agree": 2, "disagree": 0, "too_close_to_tell": 1}, "mean_difference": 0.0933, "mean_absolute_difference_as_percent_of_the_mean_size": 6.5, "mean_absolute_difference_in_changes_between_members_as_percent_of_their_mean_size": 19.0}, "rev-vdW-DF2 against r²SCAN+rVV10": {"on_each_member's_sign": {"agree": 3, "disagree": 0}, "on_each_pair's_order": {"agree": 2, "disagree": 0, "too_close_to_tell": 1}, "mean_difference": 0.09, "mean_absolute_difference_as_percent_of_the_mean_size": 6.3, "mean_absolute_difference_in_changes_between_members_as_percent_of_their_mean_size": 33.3}, "ωB97M-V against r²SCAN+rVV10": {"on_each_member's_sign": {"agree": 3, "disagree": 0}, "on_each_pair's_order": {"agree": 3, "disagree": 0}, "mean_difference": 0.167, "mean_absolute_difference_as_percent_of_the_mean_size": 11.6, "mean_absolute_difference_in_changes_between_members_as_percent_of_their_mean_size": 38.1}, "CCSD(T) on a cluster against r²SCAN+rVV10": {"on_each_member's_sign": {"agree": 3, "disagree": 0}, "on_each_pair's_order": {"agree": 2, "disagree": 0, "too_close_to_tell": 1}, "mean_difference": 0.203, "mean_absolute_difference_as_percent_of_the_mean_size": 14.2, "mean_absolute_difference_in_changes_between_members_as_percent_of_their_mean_size": 42.9}, "RPBE against r²SCAN+rVV10": {"on_each_member's_sign": {"agree": 3, "disagree": 0}, "on_each_pair's_order": {"agree": 2, "disagree": 0, "too_close_to_tell": 1}, "mean_difference": 0.653, "mean_absolute_difference_as_percent_of_the_mean_size": 45.6, "mean_absolute_difference_in_changes_between_members_as_percent_of_their_mean_size": 47.6}}}, {"quantity": "the reaction energy, in eV", "methods_and_checks": ["Plane-wave PAW DFT on slabs in the DFT code, with no zero-point terms. A learned potential proposed the structures, r²SCAN+rVV10 converged them, and any other method is a single point on those. Where 17 saddles from the same search were set against experiments, mostly for small molecules on silicon and metals, r²SCAN+rVV10's energy from the gas was off by 0.38 eV on average (70% of their mean size), and too low in 16. Against seven measured activation energies of eliminations from silanes, halodisilanes and germanes in the gas, r²SCAN+rVV10 with zero-point terms was off by 0.18 eV on average (8%), and missed our mark on the changes between like reactions (0.28 eV off, or about 100% of their mean size). On those molecules ωB97M-V (7%) and CCSD(T) (5%) met our marks. The highest step of one atom's removal didn't predict the measured activation energies of eight whole etches of Si and SiO₂, and missed our mark. Three of those, all by halogens or their atoms, had a stage for which no path to a stable product was found, and the other five were off by 0.8 eV on average (about 80%). RPBE has no dispersion term, so can put a state that dispersion binds, as it does a large adsorbed molecule, far too high. The methods' agreement is therefore also counted without it. A value “on a cluster” is a hybrid's on the slab, corrected to the named method on a cluster that is cut from it, and so isn't independent of that hybrid's."], "members": [{"member": "0, (*O)₃SiF, bond to *O (a back bond)", "note": "Its own record lists a doubt. It's to the lowest product found, which is at another bond or site than the path. The path's own is -1.13 eV in r²SCAN+rVV10.", "r²SCAN+rVV10": -1.66, "CCSD(T) on a cluster": -1.59, "HSE06-D3(BJ)": -1.54, "rev-vdW-DF2": -1.52, "RPBE": -1.3, "ωB97M-V": -1.61}, {"member": "1, (*O)₂SiF₂, bond to *O (a back bond)", "note": "Its own record lists a doubt.", "r²SCAN+rVV10": -0.64, "CCSD(T) on a cluster": -0.55, "HSE06-D3(BJ)": -0.6, "rev-vdW-DF2": -0.62, "RPBE": -0.68, "ωB97M-V": -0.58}, {"member": "2, (*O)SiF₃, bond to *O (a back bond)", "note": "Its own record lists a doubt. It's to the lowest product found. The path's own is -0.07 eV in r²SCAN+rVV10. r²SCAN+rVV10 chose that product, and in RPBE the record's other one is lower.", "r²SCAN+rVV10": -0.13, "CCSD(T) on a cluster": -0.1, "HSE06-D3(BJ)": -0.02, "rev-vdW-DF2": -0.11, "RPBE": -0.26, "ωB97M-V": -0.11}], "agreement": {"margin": 0.03, "all methods but CCSD(T) on a cluster and RPBE": {"on_each_member's_sign": {"agree": 2, "disagree": 0, "too_close_to_tell": 1}, "on_each_pair's_order": {"agree": 3, "disagree": 0}}, "all methods": {"on_each_member's_sign": {"agree": 2, "disagree": 0, "too_close_to_tell": 1}, "on_each_pair's_order": {"agree": 3, "disagree": 0}}, "HSE06-D3(BJ) against r²SCAN+rVV10": {"on_each_member's_sign": {"agree": 2, "disagree": 0, "too_close_to_tell": 1}, "on_each_pair's_order": {"agree": 3, "disagree": 0}, "mean_difference": 0.09, "mean_absolute_difference_as_percent_of_the_mean_size": 11.1, "mean_absolute_difference_in_changes_between_members_as_percent_of_their_mean_size": 5.2}, "rev-vdW-DF2 against r²SCAN+rVV10": {"on_each_member's_sign": {"agree": 3, "disagree": 0}, "on_each_pair's_order": {"agree": 3, "disagree": 0}, "mean_difference": 0.06, "mean_absolute_difference_as_percent_of_the_mean_size": 7.4, "mean_absolute_difference_in_changes_between_members_as_percent_of_their_mean_size": 7.8}, "ωB97M-V against r²SCAN+rVV10": {"on_each_member's_sign": {"agree": 3, "disagree": 0}, "on_each_pair's_order": {"agree": 3, "disagree": 0}, "mean_difference": 0.0433, "mean_absolute_difference_as_percent_of_the_mean_size": 5.3, "mean_absolute_difference_in_changes_between_members_as_percent_of_their_mean_size": 2.6}, "CCSD(T) on a cluster against r²SCAN+rVV10": {"on_each_member's_sign": {"agree": 3, "disagree": 0}, "on_each_pair's_order": {"agree": 3, "disagree": 0}, "mean_difference": 0.0633, "mean_absolute_difference_as_percent_of_the_mean_size": 7.8, "mean_absolute_difference_in_changes_between_members_as_percent_of_their_mean_size": 3.9}, "RPBE against r²SCAN+rVV10": {"on_each_member's_sign": {"agree": 3, "disagree": 0}, "on_each_pair's_order": {"agree": 3, "disagree": 0}, "mean_difference": 0.0633, "mean_absolute_difference_as_percent_of_the_mean_size": 21.8, "mean_absolute_difference_in_changes_between_members_as_percent_of_their_mean_size": 32.0}}}]}